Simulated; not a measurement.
{"formula": "NbIr", "space_group": "P4/mmm", "property": "the elastic constants, and the bulk, shear and Young's moduli", "method": {"name": "small strains, starting from the crystal as relaxed in LAK", "program": "VASP 6.6.1", "run_in": "LAK", "as_run": ["VASP strained the relaxed crystal, in LAK."], "in_general": "The cell is strained slightly along each independent direction, its atoms are relaxed, and the elastic constants are read from the stresses, in the ground state's own method and magnetic order. The moduli are Hill's means for a dense polycrystal at 0 K. They say how a perfect crystal gives at first, and nothing of when it yields or breaks. Our DFT code, VASP or ABINIT gives the forces and stresses, and our own scripts fit the constants to them. Outside our DFT code they also relax the atoms, and they correct VASP's stress for its cutoff."}, "notes": ["VASP strained the relaxed crystal, in LAK."], "structure": {"cell": {"a": 2.899, "c": 3.885}, "sites": [["Nb", "1a", 0, 0, 0], ["Ir", "1d", 0.5, 0.5, 0.5]], "relaxed_in": "LAK", "starting_structure": "a measured one from the Crystallography Open Database"}, "values": {"bulk_modulus_in_GPa": 253, "shear_modulus_in_GPa": 98, "Young's_modulus_in_GPa": 261}, "notes_on_the_results": {"notes": ["Elastic constants in GPa (atoms relaxed under strains of about 2%, x along a and y in the plane of a and b): C₁₁ = 399, C₁₂ = 156, C₁₃ = 183, C₃₃ = 442, C₄₄ = 120, C₆₆ = 46.6.", "A polycrystal, by Hill's mean: bulk modulus 253 GPa, shear modulus 98.3 GPa, Young's modulus 261 GPa, Poisson's ratio 0.33."]}, "run_times": {"this_calculation": ["The learned potential PET-OMat, finite-difference Hessian to precondition DFT's relaxation, 4 runs (2 atoms): 1 s each on 4 vCPUs (Intel Xeon), summing to 4 s.", "VASP, LAK relaxation in a fixed cell for the elastic constants, 2 runs (2 atoms, 16,464 k-points, 1 step): 8.9 to 14 min each on 32 vCPUs (AMD EPYC).", "VASP, LAK relaxation in a fixed cell for the elastic constants, 2 runs (2 atoms, 16,464 k-points, 1 step): 5.2 to 6.2 min each on 16 vCPUs (Intel Xeon).", "Together these used 15 vCPU-hours."]}}